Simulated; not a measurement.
{"formula": "Sr2IrPt3As4", "space_group": "P-4m2", "property": "relaxed structure and formation energy", "method": {"name": "r²SCAN", "program": "our DFT code", "known_error": "On compounds other than oxides and halides in our tests, it missed measured formation enthalpies by 0.06 eV per atom and volumes by 1.6% on average. Its competing phases and elements may have used any of our builds. Put on one zero, their energies agreed within 0.13 meV per atom in nine of ten, but about one magnetic run in fifty ended in another state."}, "notes": ["A learned potential took the relaxation's first steps, and DFT finished it. No distortion of lower symmetry was looked for, except any that an order of spins or orbitals brings, so the crystal may be unstable against one.", "The values with spin–orbit coupling rest on a further run, with no atom moved and the spins started along c. All the others leave it out. In our tests on six compounds, our DFT code and VASP differed by 0.01 eV per atom on average in the coupling's effect on the formation energy.", "The hull is built from a list of measured and predicted phases of these elements, in the same method. Most of those were relaxed by a learned potential and then loosely by DFT, which in a few left the potential's cell as it was.", "In our tests the cohesive energies of 22 transition metals missed by 0.4 eV per atom on average, and a compound carries its elements' errors in proportion.", "The states at the Fermi level are averaged over about 0.1 eV.", "A label such as Pt1 counts that element's sites, in the structure's order.", "The formation energy is relative to fcc Sr (ferromagnetic in r²SCAN, unlike the real metal; the moments lower that metal by about 8 meV per Sr atom), fcc Ir, fcc Pt and black As (not its usual form).", "Our list of phases has no other structure of this formula, so none was compared."], "caution": "Some of these results are doubtful; see the notes after them.", "values": {"formation_energy_eV_per_atom": -0.763, "energy_above_hull_meV_per_atom": 130, "cohesive_energy_eV_per_atom": 4.69, "band_gap_eV": 0.0, "states_at_fermi_level_per_eV_per_atom": 0.66, "unenhanced_sommerfeld_coefficient_mJ_per_K2_per_mol_of_atoms": 1.55, "density_g_per_cm3": 10.55, "volume_Å3_per_atom": 19.71, "magnetic_order": "ferromagnetic", "kind_of_order_is_decided_in_this_method": false, "net_moment_μB_per_formula_unit": 0.46, "formation_energy_with_spin_orbit_eV_per_atom": -0.75, "band_gap_with_spin_orbit_eV": 0.0, "states_at_fermi_level_with_spin_orbit_per_eV_per_atom": 0.61, "dimensions_of_bonding": 3, "is_polar": false, "nearest_neighbours_Å": {"Pt–As": 2.51, "Ir–As": 2.56, "Sr–As": 3.31}, "neighbours": {"Sr": "8 As (4 at 3.31 and 4 at 3.38 Å), 2 Ir at 3.37 Å and 6 Pt (2 at 3.37 and 4 at 3.38 Å) [1 more As at 3.82 Å]", "Ir": "4 As at 2.56 Å and 4 Pt at 3.14 Å [IrAs₄ tetrahedron, angles 104 to 120°]", "Pt1": "4 As at 2.56 Å and 4 Ir at 3.14 Å [PtAs₄ tetrahedron, angles 104 to 120°]", "Pt2": "5 As (1 at 2.51 and 4 at 2.53 Å) [distorted PtAs₅ square pyramid]", "As1 and As2": "4 Pt at 2.53 Å and 4 Sr at 3.31 Å", "As3": "3 Pt (1 at 2.51 and 2 at 2.56 Å), 2 Ir at 2.56 Å and 4 Sr at 3.38 Å"}, "shortest_distances_of_other_pairs_Å": {"Pt–Pt": 3.96}, "lowest_mixture_of_other_formulas": [{"formula": "SrPtAs", "space_group": "I4_1md", "share_of_atoms": 0.5, "formation_energy_eV_per_atom": -1.164, "structure_is_from": "Alexandria"}, {"formula": "IrAs2", "space_group": "P2_1/c", "share_of_atoms": 0.3, "formation_energy_eV_per_atom": -0.555, "structure_is_from": "the Materials Project"}, {"formula": "Sr2Pt8As", "space_group": "Amm2", "share_of_atoms": 0.167, "formation_energy_eV_per_atom": -0.712, "structure_is_by_analogy": true}, {"formula": "SrPt4As6", "space_group": "C2/c", "share_of_atoms": 0.033, "formation_energy_eV_per_atom": -0.769, "structure_is_from": "the Materials Project"}], "energy_above_that_mixture_meV_per_atom": 130}, "structure": {"cell": {"a": 4.44, "c": 9.998}, "sites": [["Sr", "2g", 0, 0.5, 0.2539], ["Ir", "1a", 0, 0, 0], ["Pt", "1b", 0.5, 0.5, 0], ["Pt", "2g", 0, 0.5, 0.621], ["As", "1c", 0.5, 0.5, 0.5], ["As", "1d", 0, 0, 0.5], ["As", "2g", 0, 0.5, 0.8723]], "relaxed_in": "r²SCAN", "before_relaxation": {"source": "a calculated one from the Alexandria database", "space_group": "P-4m2", "cell": {"a": 4.513, "c": 9.953}, "sites": [["Sr", "2g", 0, 0.5, 0.2542], ["Ir", "1a", 0, 0, 0], ["Pt", "1b", 0.5, 0.5, 0], ["Pt", "2g", 0, 0.5, 0.6194], ["As", "1c", 0.5, 0.5, 0.5], ["As", "1d", 0, 0, 0.5], ["As", "2g", 0, 0.5, 0.8749]]}}, "notes_on_the_results": {"notes": ["Through its 8 As, Sr shares faces with 4 Sr and 5 Pt, edges with 4 Sr, 2 Ir and 2 Pt, and corners with 4 Sr, 4 Ir and 8 Pt. Through its 4 As, Ir shares edges with 4 Sr and 4 Pt, and corners with 8 Sr, 4 Ir (Ir–As–Ir 120°) and 4 Pt. Through its 4 As, Pt1 shares edges with 4 Sr and 4 Ir, and corners with 8 Sr and 8 Pt (Pt–As–Pt 120°). Through its 5 As, Pt2 shares faces with 5 Sr, edges with 4 Pt, and corners with 4 Sr, 2 Ir and 6 Pt (Pt–As–Pt 120 to 123°).", "The magnetic order is undecided, since the lowest states are too close to rank with confidence. DFT often gives a metal weak moments that the real one lacks, so this one's may not be real.", "Spin–orbit coupling takes its largest spin moment from 0.29 to 0.15 μB."]}, "run_times": {"relaxation_and_ground_state": ["The learned potential PET-MAD, first guess at the structure, which DFT may not use (10 atoms): 11 s on 4 vCPUs (Intel Xeon).", "Our DFT code, r²SCAN single point, 8 runs (10 atoms): from 17 s (192 k-points, light settings) to 73 s (432 k-points, spin-polarised) on 4 vCPUs (Intel Xeon), summing to 5.0 min.", "Our DFT code, r²SCAN single point, 7 runs (spin-polarised): from 20 s (20 atoms, 96 k-points, light settings) to 68 s (20 atoms, 256 k-points) on 16 vCPUs, summing to 4.3 min.", "Our DFT code, r²SCAN relaxation, 3 runs (10 atoms): from 7 s (196 k-points, 5 steps) to 2.3 min (512 k-points, spin-polarised, 6 steps) on 16 vCPUs, summing to 2.9 min.", "Our DFT code, r²SCAN single point with band energies (10 atoms, 512 k-points, bands at 115 k-points, spin-polarised): 94 s on 16 vCPUs (Intel Xeon).", "Our DFT code, r²SCAN single point with density of states (10 atoms, 147 k-points, 1,176-point k-mesh for the density of states, spin-polarised): 52 s on 16 vCPUs (Intel Xeon).", "Our DFT code, r²SCAN+SOC single point with density of states (10 atoms, 147 k-points, 1,176-point k-mesh for the density of states): 42 s on 16 vCPUs (AMD EPYC).", "Together these used 3.1 vCPU-hours."]}}